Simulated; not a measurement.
{"formula": "Rb2US2Br2", "space_group": "I4/mmm", "property": "refractive index and optical absorption", "method": {"name": "r²SCAN+rVV10 by independent particles, moved to HSE06's gap, without excitons, local fields, phonons or spin–orbit coupling", "program": "dft", "known_error": "We have no test on magnets, and in our tests on 54 other crystals with direct gaps over 1.2 eV, it missed the refractive index measured below the gap by 3% on average."}, "notes": ["Spin–orbit coupling, which is left out, splits a partly filled f shell, and may change the gap and this spectrum markedly.", "The onsets share the error of HSE06's gap. We have no test on such magnets, and in our tests on four magnetic dioxides of actinides HSE06 missed the measured gap by 0.3 eV on average.", "The remaining notes are on the crystal's structure and ground state.", "A partly filled 5f shell has several states in r²SCAN, and a calculation can end in one that is up to 0.1 eV per atom above the lowest, with another gap and another ranking of the magnetic orders.", "The ground state's moments on uranium are the spins alone, without the orbital moments that spin–orbit coupling brings. The real moments on uranium, and their order, may be quite different, or they may vanish.", "r²SCAN puts the filled 5f levels of uranium too high and the empty ones too low, so the real gap may be much wider than r²SCAN's.", "r²SCAN+rVV10 can choose the wrong magnetic order, or give one to a crystal that really has none."], "caution": "Some of these results are doubtful; see the notes after them.", "values": {"refractive_index_at_long_wavelengths": 1.95, "electronic_permittivity": 3.78, "refractive_index_at_589_nm": 2.05, "refractive_index_at_589_nm_by_polarisation": {"across c": 2.14, "along c": 1.85}, "birefringence_at_long_wavelengths": 0.215, "birefringence_at_589_nm": 0.316, "abbe_number": null, "onset_of_direct_absorption_at_1_per_μm_eV": 2.71, "onset_above_band_gap_eV": 0.26, "onset_of_direct_absorption_at_10_per_μm_eV": 2.88, "direct_absorption_at_589_nm_per_μm": 0, "efficiency_of_an_ideal_solar_cell_0.5_μm_thick_by_direct_absorption_percent": 9.2}, "structure": {"cell": {"a": 5.27, "c": 17.279}, "sites": [["Rb", "4e", 0, 0, 0.3659], ["U", "2a", 0, 0, 0], ["S", "4c", 0, 0.5, 0], ["Br", "4e", 0, 0, 0.1684]], "relaxed_in": "r²SCAN+rVV10", "starting_structure": "a calculated one from the Alexandria database"}, "ground_state": {"method": "r²SCAN+rVV10", "program": "dft", "energy_above_hull_meV_per_atom": 72, "magnetic_order": "antiferromagnetic", "kind_of_order_is_decided_in_this_method": false}, "notes_on_the_results": {"notes": ["Every transition is moved up by 1.58 eV, which makes the least direct gap 2.51 eV, as in HSE06. The band gap in HSE06 is 2.45 eV, and without phonons nothing is absorbed between the two.", "The transition across r²SCAN+rVV10's least direct gap is forbidden or nearly so: its Kane energy 2|p|²/m is under 0.01 eV. No transition at that point up to 3.0 eV higher has a mean Kane energy of 1 eV.", "Some polarisation reaches 1 per μm at 2.56 eV, and at 3.44 eV all of them do, a spread of 0.88 eV. By axis, it is first reached at 2.58 eV across c and 3.44 eV along c. In between, the strongest absorption falls back to 0.55 per μm, at 2.65 eV.", "Up to 10 eV, the mean ε₂, smoothed by 0.1 eV, has 6 peaks, of which the lowest in energy and the most prominent are 1.1 at 2.9 eV, 4.3 at 5.5 eV, 3.4 at 6.5 eV and 4.2 at 9.4 eV.", "The mean index rises by 0.1488 from 656 to 486 nm, for an Abbe number of 7.0, which doesn't count, since the crystal absorbs at or near those wavelengths.", "Sunlight (AM1.5G) offers 6.9 mA/cm² above the band gap of 2.45 eV, of which a film 500 nm thick on a mirror, with no reflection at its front, absorbs 4.7 by direct transitions. With only the radiative loss of a perfect absorber with that gap, a film's efficiency would be 9.2%. That is as uncertain as the absorption near the edge.", "The shift exceeds the gap that it corrects, so the strength of the absorption near the edge is uncertain. Where that absorption is strong, the index is uncertain too, even at long wavelengths. In a magnet one shift for all transitions is crude, and those within an ion's own shell, which colour many such crystals, are missing. Its magnetic order, with its orbitals, has less symmetry than the given structure, and so adds to any difference between polarisations. Domains, or warmth, would average that part out. With uranium, spin–orbit coupling could lower the edge by anything from almost nothing to about 1.2 eV, and no value from this spectrum is corrected for that. If p, d or f levels of uranium form a band edge, spin–orbit coupling mixes them, which can brighten a weak or forbidden transition, though not one that parity forbids, and can shrink the spread between polarisations. r²SCAN+rVV10 misplaces the f levels of uranium, so the transitions from or to them are unreliable.", "The order of its spins splits polarisations that the given structure makes alike, so the spread of the onsets is unsure, and the birefringence may owe something to that order.", "The remaining notes are on the crystal's structure and ground state.", "The magnetic order is undecided, since the lowest states are too close to rank with confidence.", "The gap depends on the order: in r²SCAN+rVV10 and on the same k-points, another state, with a net moment of 2.0 μB per formula unit, has a gap that is 0.20 eV narrower.", "In its magnetic order, a distortion strains the crystal by up to 0.3% and shifts atoms by up to 0.02 Å, which is averaged out in the structure that is given."]}, "run_times": {"this_property": ["HSE06 single point with band energies, 2 runs (14 atoms, 16 k-points, bands at 3 k-points, spin-polarised): 10 to 14 min each on 16 vCPUs (Intel Xeon).", "PBEsol+U single point, 3 runs (14 atoms, 9 k-points, spin-polarised): 7 s to 2.1 min each on 4 vCPUs (Intel Xeon), summing to 2.6 min.", "PBEsol+U search for the lowest filling of the orbitals (14 atoms, 9 k-points, spin-polarised, light settings): 73 s on 4 vCPUs (Intel Xeon).", "r²SCAN+rVV10 single point with independent-particle optics, 2 runs (14 atoms, 96 k-points, spin-polarised): 5.6 min (1 k-point for the optics, 48 empty bands) and 20 min (107 empty bands, k·p interpolation between the k-points) on 16 vCPUs (Intel Xeon).", "Together these used 14 vCPU-hours."]}}